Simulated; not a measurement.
{"formula": "AuScTe2", "space_group": "P2_1/c", "property": "electric field gradients and quadrupole couplings", "method": {"name": "r²SCAN+rVV10", "program": "dft", "known_error": "These runs use's own PAW data, which differ from the ground state's."}, "notes": ["The gradients are for atoms at rest. Vzz is the tensor's principal value of largest size. A coupling is the size of eQVzz/h, for the isotope's tabulated quadrupole moment Q (Stone, IAEA, INDC(NDS)-0833, 2021). A site's number counts its element's sites in the structure's order.", "Spin–orbit coupling is left out, which can move the gradients at and beside Au and Te. In our tests it moved some heavy elements' by next to nothing, and Bi's in Bi₂Se₃ by over half.", "The remaining notes are on the crystal's structure and ground state.", "Without spin–orbit coupling, a narrow gap in r²SCAN+rVV10 of a compound of Sb, Te, Hg or Tl can be too wide as well as too narrow.", "With spin–orbit coupling a gap in r²SCAN+rVV10 is usually too narrow, so it needn't be nearer the real one than the gap without."], "caution": "Some of these results are doubtful; see the notes after them.", "values": {"sites": {"Au": {"Vzz_1e21_V_per_m2": 20.9, "asymmetry": 0.57, "Vzz_axis": "at 87° to its shortest bond (to Te)", "isotope": "197Au", "quadrupole_coupling_size_MHz": 277, "highest_NQR_line_MHz": 146}, "Sc": {"Vzz_1e21_V_per_m2": -2.08, "asymmetry": 0.84, "isotope": "45Sc", "quadrupole_coupling_size_MHz": 11.1, "highest_NQR_line_MHz": 2.19}, "Te1": {"Vzz_1e21_V_per_m2": 39.8, "asymmetry": 0.17}, "Te2": {"Vzz_1e21_V_per_m2": 34.7, "asymmetry": 0.85}}}, "structure": {"cell": {"a": 8.34, "b": 7.052, "c": 8.761, "beta": 118.1}, "sites": [["Au", "4e", 0.1172, 0.156, 0.0641], ["Sc", "4e", 0.0421, 0.5413, 0.8158], ["Te", "4e", 0.2247, 0.7181, 0.1637], ["Te", "4e", 0.3203, 0.2475, 0.4012]], "relaxed_in": "r²SCAN+rVV10", "starting_structure": "a calculated one from the Alexandria database"}, "ground_state": {"method": "r²SCAN+rVV10", "program": "dft", "energy_above_hull_meV_per_atom": 82, "magnetic_order": "none"}, "notes_on_the_results": {"notes": ["By Löwdin's projections in the DFT code, Au's d orbitals hold 9.66 electrons, and dxy + dx²−y² − (dxz + dyz)/2 − dz² is −0.03, with z along the axis of Vzz. These counts move charge from anions to cations, so they compare only between sites with like neighbours, and to about 0.03 electron. A positive imbalance makes Vzz more positive, but uneven p orbitals, which aren't counted, often outweigh it.", "The gradient at Au is less sure than the known error says. Those of linear gold(I) were 11 to 38% too small, and those of square-planar gold(III) up to 1.9 mm/s off, most of all where the measured one is near zero.", "Where the asymmetry is near 1, Vzz's sign and axis say little."]}, "run_times": {"this_property": ["r²SCAN+rVV10 single point with electric field gradients (16 atoms, 90 k-points): 98 s on 4 vCPUs (Intel Xeon).", "r²SCAN+rVV10 single point (16 atoms, 90 k-points): 23 s on 16 vCPUs (AMD EPYC).", "Together these used 13 vCPU-minutes."]}}